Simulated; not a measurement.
{"formula": "Co2RhSe4", "space_group": "P-1", "property": "orbital make-up of the electronic states", "method": {"name": "r²SCAN, with Löwdin's projections of the states", "program": "our DFT code", "known_error": "In our tests on 61 crystals, our DFT code and VASP agreed within 0.05 eV on a centre and 1 point on a share nine times in ten, but another choice of orbitals often changes a share by 10 to 60% of itself, and typically moves a centre by 0.1 eV, or by 0.3 for an early metal's d and 0.7 for a metal's p."}, "notes": ["Our DFT code projects the states on free atoms' orbitals, made orthogonal by Löwdin's method, and our own script averages over energy, so counts and shares are approximate.", "A shell's centre is the mean energy of the middle 80% of its filled states, over all its element's atoms, and its marks are the means around their 10% and 90% points. Its count includes its share of the bonds, so a formally empty shell has one too.", "Energies are from the Fermi level, and states are counted down to −12 eV, or −17 for Se 4p. A shell may have gaps between its marks, so its centre is a mean and needn't be a level. Weight in a distant band can pull a mark far out, and the centre too.", "Densities of states are of both spins, and are converged to about 5%, except beside narrow peaks and in dips. Those at the Fermi level are averaged over about 0.1 eV, so beside a steep edge they take in its tail.", "The rest of the states lies in shells that aren't named, such as most elements' outer s, or in no orbital, as between the atoms. Most metals' empty p shells aren't projected on, so their neighbours' counts and shares take in part of that weight.", "These states are calculated without spin–orbit coupling, which would split Se 4p.", "The remaining notes are on the crystal's structure and ground state.", "Without a U, r²SCAN can turn an insulating sulfide or selenide with moments into a metal, as r²SCAN did GaV₄S₈ in our tests, though most such metals had no gap in HSE06 either.", "r²SCAN can give a metal moments that are too large, or that the real one lacks, and can choose the wrong order."], "structure": {"cell": {"a": 3.82, "b": 5.992, "c": 6.03, "alpha": 66.06, "beta": 76.98, "gamma": 86.21}, "sites": [["Co", "2i", 0.3768, 0.3242, 0.4401], ["Rh", "1a", 0, 0, 0], ["Se", "2i", 0.0754, 0.4503, 0.7645], ["Se", "2i", 0.4044, 0.0279, 0.2637]], "relaxed_in": "r²SCAN", "starting_structure": "a calculated one from the Alexandria database"}, "values": {"filled_shells": {"Co 3d": {"electrons_per_atom": 7.7, "centre_eV": -2.01, "lower_mark_eV": -4.3, "upper_mark_eV": -0.7}, "Rh 4d": {"electrons_per_atom": 8.0, "centre_eV": -2.9, "lower_mark_eV": -5.4, "upper_mark_eV": -1.2}, "Se 4p": {"electrons_per_atom": 4.4, "centre_eV": -4.08, "lower_mark_eV": -6.3, "upper_mark_eV": -1.2}}, "states_at_the_fermi_level_per_eV_per_atom": 0.35, "mean_states_per_eV_per_atom_in_ranges_from_the_fermi_level": {"−1.5 to 0 eV": 0.9, "−0.3 to 0 eV": 0.42, "0 to 0.3 eV": 0.3, "0 to 1.5 eV": 0.52}, "shares_at_the_fermi_level_percent": {"Co 3d": 50, "Se 4p": 36, "Rh 4d": 9, "the rest": 5}, "states_at_the_fermi_level_per_eV_per_atom_of_its_element": {"Co 3d": 0.61, "Rh 4d": 0.21, "Se 4p": 0.22}}, "ground_state": {"method": "r²SCAN", "program": "our DFT code", "energy_above_hull_meV_per_atom": 42, "magnetic_order": "antiferromagnetic"}, "notes_on_the_results": {"notes": ["Within 1.5 eV of the Fermi level the density of states, per eV and atom and averaged over about 0.1 eV, is highest (1.46) at −1.00 eV. Within 1.5 eV of the Fermi level it is lowest (0.27) at +0.15 eV."]}, "run_times": {"this_property": ["Our DFT code, r²SCAN single point with density of states (14 atoms, 240 k-points, 1,188-point k-mesh for the density of states, spin-polarised): 10 min on 16 vCPUs (AMD EPYC)."]}}